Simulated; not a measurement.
{"formula": "CaAl4", "space_group": "I4/mmm", "property": "Seebeck coefficient against doping and temperature", "of": {"carriers": "electrons"}, "method": {"name": "Boltzmann equation at a constant relaxation time, on HSE06's bands with spin–orbit coupling, as our own script fitted them to its levels and r²SCAN's", "program": "The DFT code and BoltzTraP2 26.3.1", "known_error": "In our tests on five undoped semimetals at 300 K, it had the wrong sign in two, and missed the measured coefficients by 8 to 79 μV/K, while it gave another, Fe₂VAl, a false gap of about 1 eV. In later tests with the DFT code on ScAs and WSi₂, whose bands overlap by over 1 eV, it had the right signs, and missed their small coefficients by up to 7 μV/K. Our only test on a doped crystal whose bands overlap by over 0.1 eV in r²SCAN was Cu₃SbSe₄, which is really a semiconductor, and there it missed measured coefficients by up to 370 μV/K."}, "notes": ["Each mass is that of one parabolic band with as many electrons and the same conductivity or Seebeck coefficient. Those are of the electrons alone, and count the undoped crystal's own among them.", "The values without an axis are for grains of all orientations side by side.", "While one sign of carrier conducts, the coefficient depends on how the relaxation time changes with energy, and not on its length. The second set of values has scattering in proportion to the density of states, which in doped crystals missed measurements by more, nearly always falling short, and sometimes had the wrong sign. Among undoped semimetals it had the measured sign in CoSi, NbP, NbAs, TaAs and ScAs, but on r²SCAN's bands not in Fe₂VAl.", "Doping only moves the Fermi level in the static crystal's bands, which is crude at 10²¹ per cm³. Phonon drag and polarons are left out, and whether the crystal can be so doped or so heated isn't calculated."], "caution": "Some of these results are doubtful; see the notes after them.", "structure": {"cell": {"a": 4.335, "c": 11.195}, "sites": [["Ca", "2a", 0, 0, 0], ["Al", "4d", 0, 0.5, 0.25], ["Al", "4e", 0, 0, 0.3862]], "relaxed_in": "r²SCAN", "starting_structure": "a calculated one from the Materials Project"}, "values": {"seebeck_coefficient_microvolt_per_K": null}, "ground_state": {"method": "r²SCAN", "program": "dft", "energy_above_hull_meV_per_atom": 0, "magnetic_order": "none"}, "notes_on_the_results": {"notes": ["The interpolation misses further points by about 18 meV, which is more than our check allows. So the figures are only a guide, and aren't counted as this crystal's values.", "The bands are r²SCAN's, corrected by a fit to HSE06's own levels at 80 k-points. Near the edges the fit misses a point that is left out of it by about 17 meV, on average.", "The bands have an overlap of 0.76 eV, against an overlap of 0.71 eV in r²SCAN with spin–orbit coupling. A narrow gap or an overlap can change much with the method, and these results with it.", "Within 0.3 eV of their bottom, the conduction bands have minima at the zone-boundary point k = (0.5, 0.5, 0.5) (2 valleys), at a point near k = (0.08, 0.07, 0.16) (8 valleys, 0.13 eV higher), at a point near k = (0.13, 0.05, 0.01) (8 valleys, 0.16 eV higher) and at a point near k = (0.19, 0, 0) (4 valleys, 0.24 eV higher). Here k is in the reciprocal axes of the conventional cell. Valleys with a barrier of under 15 meV between them count as one.", "BoltzTraP2 interpolated the bands from 807 k-points that symmetry leaves distinct, and misses further points in and around the overlap by about 18 meV.", "If the real crystal has a gap, even HSE06 may leave it too narrow or closed, since the structure was relaxed without one, which can move the bonds that set it.", "The undoped crystal's own electrons and holes change the coefficient by 10 μV/K or more up to 10²¹ per cm³ at 300 K, up to 10²¹ at 600 K and up to 10²¹ at 900 K, and the second set's often at heavier doping and lower temperature too. Those values hang on the overlap, and on giving electrons and holes the same relaxation time.", "The undoped values hang on the overlap, and the coefficient above all on the assumption that electrons and holes have the same relaxation time. At 300, 600 and 900 K the two sets disagree even in its sign, so the bands alone don't settle it.", "The highest power factor is sought among the dopings of 10¹⁷ to 10²¹ per cm³ that give the coefficient the carriers' own sign, and leave the Fermi level within 0.5 eV of the overlap. At 600 and 900 K it is still rising at one of those limits. At 300, 600 and 900 K its coefficient is under 100 μV/K in size, so the carriers' own conduction of heat would leave a poor thermoelectric."]}, "run_times": {"this_property": ["r²SCAN+SOC single point with band energies, 7 runs (5 atoms, 512 k-points): from 7 s (bands at 12 k-points) to 19 s (bands at 260 k-points) on 16 vCPUs (AMD EPYC), summing to 83 s.", "Gaussian-process model of a hybrid's correction to the bands, 4 runs: 2 to 3 s each on 4 vCPUs (AMD EPYC), summing to 9 s.", "HSE06+SOC single point with band energies, 3 runs (5 atoms, 75 k-points, light settings): from 2.4 min (bands at 20 k-points) to 3.4 min (bands at 28 k-points) on 16 vCPUs (AMD EPYC), summing to 8.6 min.", "BoltzTraP2, band interpolation and Boltzmann transport (5 atoms, 7 bands, 807 irreducible k-points): 31 s on 4 vCPUs (AMD EPYC).", "BoltzTraP2, band interpolation and search for valleys (5 atoms, 7 bands, 807 irreducible k-points): 29 s on 4 vCPUs (AMD EPYC).", "Together these used 2.7 vCPU-hours."]}}